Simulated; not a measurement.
{"formula": "MnFe2", "space_group": "C2/m", "property": "altermagnetism and spin splitting", "method": {"name": "r²SCAN", "program": "dft", "known_error": "Its classing of a given order agreed with a second analysis for all 137 antiferromagnets in our tests, so it is as sure as the calculated order and structure."}, "notes": ["These values belong to the calculated collinear order, which may well not be the real one, and another order would have others.", "The remaining notes are on the crystal's structure and ground state.", "r²SCAN puts the magnetic metals Cr, Fe and Co too low in energy beside many of their compounds, so one that has been made can seem unstable, most of all where that element is among its competing phases.", "r²SCAN can give a metal moments that are too large, or that the real one lacks, and can choose the wrong order.", "r²SCAN's large moments on Mn made several metals' volumes over 5% too large in our tests."], "caution": "The crystal's structure or ground state is in some doubt; see the notes after the results.", "values": {"is_altermagnet": false, "largest_spin_moment_within_a_sphere_μB": 3.26}, "structure": {"cell": {"a": 9.066, "b": 2.895, "c": 5.962, "beta": 109.28}, "sites": [["Mn", "4i", 0.3284, 0, 0.168], ["Fe", "2a", 0, 0, 0], ["Fe", "2c", 0, 0, 0.5], ["Fe", "4i", 0.3443, 0, 0.6688]], "relaxed_in": "r²SCAN", "starting_structure": "a calculated one from the Alexandria database"}, "ground_state": {"method": "r²SCAN", "program": "dft", "energy_above_hull_meV_per_atom": 98, "magnetic_order": "antiferromagnetic"}, "notes_on_the_results": {"notes": ["In the calculated order, spins are parallel out to 2.48 Å, and opposed in all of the Mn–Mn pairs at 2.50 Å and in none of the Fe2–Mn pairs at 2.53 Å. An element's sites are numbered as they come in the structure. The real crystal's pattern can be another.", "It isn't an altermagnet, since a translation takes one spin's atoms to the other's, which makes the two spins' bands the same at every k-point. None of the orders that were searched is one.", "The remaining notes are on the crystal's structure and ground state.", "The crystal's relaxation moved far from the starting structure.", "The crystal's relaxation began in space group Cm with 6 atoms in the primitive cell, and ended within 0.03 Å of the higher symmetry of space group C2/m."]}}